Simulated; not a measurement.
{"formula": "Pb2Fe(CN)6", "space_group": "P-3", "property": "electronic permittivity and Born charges", "method": {"name": "HSE06 perturbation theory, with the ions held, on the structure from r²SCAN+rVV10", "program": "dft", "known_error": "In our tests of HSE06 on 19 crystals without moments, the electronic permittivity was typically 2% from the measured one, and at worst 35% too low."}, "notes": ["The indices and the reflectance, at normal incidence, hold well below the gap and above the vibrations, and the polarisability is by Clausius and Mossotti's relation. A single permittivity is a mean over directions, and the single index and the reflectance follow from the mean electronic permittivity. The principal indices are listed lowest first, and the birefringence is their spread.", "Tensors have x along a and y in the plane of a and b, and a Born tensor is that of the atom at its site's listed position, with a row for each direction of the field.", "The structure's stability wasn't tested in HSE06.", "The values leave out spin–orbit coupling.", "The remaining notes are on the crystal's structure and ground state.", "The gap in r²SCAN+rVV10 is typically 20 to 30% too narrow, by our tests.", "With spin–orbit coupling a gap in r²SCAN+rVV10 is usually too narrow, so it needn't be nearer the real one than the gap without."], "values": {"electronic_permittivity": 3.74, "refractive_index": 1.93, "principal_refractive_indices": [1.871, 1.966, 1.966], "birefringence": 0.095, "reflectance_below_the_gap": 0.101, "electronic_polarisability_Å3_per_formula_unit": 26.4, "electronic_permittivity_tensor": [[3.87, 0, 0], [0, 3.87, 0], [0, 0, 3.5]], "born_charges_e": [{"site": "Pb", "mean": 3.44, "tensor": [[3.66, -0.02, 0], [0.02, 3.66, 0], [0, 0, 3.0]]}, {"site": "Fe", "mean": -2.83, "tensor": [[-2.78, 0.03, 0], [-0.03, -2.78, 0], [0, 0, -2.92]]}, {"site": "C", "mean": 1.09, "tensor": [[0.44, -0.67, 0.39], [-0.53, 1.79, -0.82], [0.33, -1.04, 1.04]]}, {"site": "N", "mean": -1.76, "tensor": [[-1.39, 0.3, -0.12], [0.16, -2.35, 1.35], [-0.35, 1.23, -1.55]]}]}, "structure": {"cell": {"a": 7.121, "c": 5.27}, "sites": [["Pb", "2d", "1/3", "2/3", 0.3899], ["Fe", "1a", 0, 0, 0], ["C", "6g", 0.06, 0.2423, 0.8037], ["N", "6g", 0.0912, 0.3983, 0.6937]], "relaxed_in": "r²SCAN+rVV10", "starting_structure": "a calculated one from the Materials Project"}, "ground_state": {"method": "r²SCAN+rVV10", "program": "dft", "energy_above_hull_meV_per_atom": 207, "magnetic_order": "none"}, "run_times": {"this_property": ["HSE06 single point (15 atoms, 12 k-points): 16 s on 16 vCPUs (Intel Xeon).", "HSE06 DFPT permittivity and Born charges with their ground state (15 atoms, 12 k-points, further k-points of its own for the field's response): 62 s on 16 vCPUs (Intel Xeon).", "Together these used 21 vCPU-minutes."]}}